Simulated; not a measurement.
{"formula": "ZrCr2", "space_group": "I4_1/amd", "property": "surface energy and work function", "of": {"face": "(0 0 1)", "terminations": ["Zr, with 2 Cr at 0.87 Å beneath it as cut", "2 Cr, with Zr at 0.87 Å beneath it as cut"]}, "method": {"name": "r²SCAN on a slab", "program": "dft", "known_error": "In our r²SCAN tests on four faces of Fe and Ni, work functions were 0.25 to 1.0 eV too low, and Fe's mean surface energy matched measurement; other magnets' are untested."}, "notes": ["The slab was started in the crystal's magnetic order, and no other was tried at the face.", "The surface stress is rough: in our test on one face of a metal, it went from 0.8 to 1.9 N/m with the mesh and the thickness.", "The moments are sizes, for each element's outermost atoms, however deep those lie. Each is within a sphere whose radius is about 0.4 of its atom's shortest bond, so a change in that bond at the face changes the value by that alone.", "The cut breaks 34.6 Zr–Cr (2.93 to 3.13 Å), 13.9 Cr–Cr (2.57 Å) and 6.9 Zr–Zr (3.20 Å) bonds per nm², for the two new faces together.", "The slab's two sides differ, so its energy and stress are their means, and any pair of numbers is in the order of the terminations.", "The slab is bare and stoichiometric. A learned potential (PET-OMat) chose its cut and starting positions, from which r²SCAN relaxed it, with its middle held. A reconstruction may have been missed, and no other thickness was tried.", "The remaining notes are on the crystal's structure and ground state.", "r²SCAN puts the magnetic metals Cr, Fe and Co too low in energy beside many of their compounds, so one that has been made can seem unstable, most of all where that element is among its competing phases.", "r²SCAN can give a metal moments that are too large, or that the real one lacks, and can choose the wrong order.", "r²SCAN's large moments on Cr made several metals' volumes over 5% too large in our tests."], "caution": "The crystal's structure or ground state is in some doubt; see the notes after the results.", "values": {"mean_surface_energy_J_per_m2": 1.96, "work_function_eV": [3.32, 3.67], "mean_tensile_surface_stress_averaged_over_directions_N_per_m": -0.4, "outer_atoms_move_out_from_slab_middle_A": [{"Zr": -0.24}, {"Cr": -0.07}], "moment_within_spheres_of_topmost_atoms_μB": [{"Cr": 3.18}, {"Cr": 3.44}], "their_moment_within_spheres_in_the_crystal_μB": [{"Cr": 2.65}, {"Cr": 2.65}]}, "structure": {"origin_choice": 2, "cell": {"a": 5.372, "c": 6.942}, "sites": [["Zr", "4a", 0, 0.75, 0.125], ["Cr", "8d", 0, 0, 0.5]], "relaxed_in": "r²SCAN", "starting_structure": "a measured one from the Crystallography Open Database", "slab": {"atoms": 18, "thickness_A": 10.4, "surface_cell": {"a": 5.37, "b": 5.37, "gamma": 90.0}}}, "ground_state": {"method": "r²SCAN", "program": "dft", "energy_above_hull_meV_per_atom": 119, "magnetic_order": "antiferromagnetic"}, "notes_on_the_results": {"notes": ["Another cut of this face gives 1.99 J/m².", "The remaining notes are on the crystal's structure and ground state.", "Its volume ends 7% larger than in the measured structure from which it began, which is beyond the usual error.", "The crystal's relaxation began in space group Fd-3m with 6 atoms in the primitive cell, and didn't keep that symmetry."]}, "run_times": {"this_property": ["The learned potential PET-OMat, first guess at the structure, which DFT may not use (6 atoms): 8 s on 4 vCPUs (AMD EPYC).", "The learned potential PET-OMat, screening and relaxations of candidate slabs, 4 runs (at most 96 atoms): from 31 s (1 face) to 2.0 min (12 faces) on 16 vCPUs (Intel Xeon), summing to 3.7 min.", "r²SCAN relaxation in a fixed cell, 6 runs (spin-polarised, cell with vacuum, 6 steps): from 49 s (18 atoms, 49 k-points) to 2.5 min (36 atoms, 28 k-points) on 16 vCPUs (AMD EPYC), summing to 12 min.", "r²SCAN single point, 12 runs (spin-polarised): from 29 s (6 atoms, 1,936 k-points) to 4.8 min (18 atoms, 121 k-points, cell with vacuum) on 16 vCPUs (AMD EPYC), summing to 21 min.", "Together these used 9.8 vCPU-hours.", "These runs were for 6 cuts of its faces together."]}}